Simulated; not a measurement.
{"formula": "CdS", "space_group": "P6_3mc", "property": "band gap", "method": {"name": "HSE06, without phonons or spin–orbit coupling, but for the values that name the coupling", "program": "dft", "known_error": "In our tests on 150 semiconductors to which it gave 1 to 4 eV, HSE06 missed the measured gap by 0.3 eV on average, and was up to about 1 eV too narrow in ionic ones."}, "notes": ["The remaining notes are on the crystal's structure and ground state.", "A crystal with this formula and space group has been made, but this one began from another, predicted structure, and needn't have the same arrangement of atoms."], "structure": {"cell": {"a": 4.141, "c": 13.489}, "sites": [["Cd", "2a", 0, 0, 0], ["Cd", "2b", "1/3", "2/3", 0.2502], ["S", "2a", 0, 0, 0.188], ["S", "2b", "1/3", "2/3", 0.4382]], "relaxed_in": "r²SCAN+rVV10", "starting_structure": "a calculated one from the Alexandria database"}, "values": {"band_gap_eV": 2.18, "gap_type": "direct", "valence_top_at": "Γ", "conduction_bottom_at": "Γ", "least_direct_gap_eV": 2.18, "band_gap_with_spin_orbit_eV": 2.17}, "measured": ["Measured on CdS (phase not stated): band gap 2.4 eV (direct, bulk).", "Measured on CdS (sphalerite, F-43m): band gap 2.42 eV (298 K).", "Measured on CdS (phase not stated): band gap 2.4 eV (bulk crystal).", "Measured on CdS (sphalerite, F-43m): band gap 2.4 eV.", "Measured on CdS (cubic, F-43m): band gap 2.5 eV (direct)."], "ground_state": {"method": "r²SCAN+rVV10", "program": "dft", "energy_above_hull_meV_per_atom": 0, "band_gap_eV": 1.56, "magnetic_order": "none"}, "notes_on_the_results": {"notes": ["The gap with spin–orbit coupling is HSE06's, less the 0.01 eV that the coupling takes from the gap in r²SCAN on this structure."]}, "run_times": {"this_property": ["HSE06 single point (8 atoms, 72 k-points): 14 s on 16 vCPUs (AMD EPYC).", "r²SCAN single point, 2 runs (8 atoms): 5 s (72 k-points) and 13 s (243 k-points) on 4 vCPUs (AMD EPYC).", "r²SCAN single point with band energies, 2 runs (8 atoms, 72 k-points): 8 s (bands at 46 k-points) and 9 s (bands at 3 k-points) on 4 vCPUs (AMD EPYC).", "r²SCAN+SOC single point with band energies (8 atoms, 72 k-points, with a search for the band edges over many further k-points): 18 s on 16 vCPUs (AMD EPYC).", "Together these used 11 vCPU-minutes.", "Of these, the runs added for a study of the band edges with spin–orbit coupling (methods run: r²SCAN, r²SCAN+SOC) used 7.1 vCPU-minutes.", "A calculation may also rest on runs that weren't added for it."]}}